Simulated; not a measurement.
{"formula": "Cs3TmY2S6", "space_group": "C2/m", "property": "effective masses", "method": {"name": "r²SCAN+rVV10 without spin–orbit coupling or phonons, as the bare bands' conductivity masses, averaged over each edge's carriers at 300 K", "program": "Our DFT code and BoltzTraP2 26.3.1", "known_error": "We have no test with 4f electrons in the core, and in our tests against HSE06 with spin–orbit coupling, r²SCAN's mean masses were 8% off for the electrons of 12 semiconductors and 13% off for the holes of nine, which were mostly too light."}, "notes": ["A carrier's mass is the harmonic mean over directions.", "The distance to the next band is the least at one k-point, among the states within 0.1 eV of the edge.", "Real 4f levels, which are left out, can lie within the gap, and then take the place of a band edge.", "Spin–orbit coupling splits a degenerate valence top, and can make the holes' density-of-states mass lighter.", "Coordinates of k are in the reciprocal axes of the conventional cell.", "The remaining notes are on the crystal's structure and ground state.", "Tm is calculated as trivalent, with its 4f electrons held in the core, so their moment and levels are left out. Its PAW file is pslibrary's, regenerated with an added f projector that was set by agreement with VASP.", "Tm's empty 4f level may really lie below the conduction band, and narrow the gap.", "The gap in r²SCAN+rVV10 is usually too narrow, unless a real 4f level lies inside it."], "caution": "Some of these results are doubtful; see the notes after them.", "structure": {"cell": {"a": 6.998, "b": 12.119, "c": 8.347, "beta": 106.23}, "sites": [["Cs", "2a", 0, 0, 0], ["Cs", "4g", 0, 0.3326, 0], ["Tm", "2d", 0, 0.5, 0.5], ["Y", "4h", 0, 0.1666, 0.5], ["S", "4i", 0.2315, 0, 0.6825], ["S", "8j", 0.2254, 0.3353, 0.6821]], "relaxed_in": "r²SCAN+rVV10", "starting_structure": "a calculated one from the Alexandria database"}, "values": {"electron_mass_mₑ": 0.48, "electron_masses_by_direction_mₑ": {"along a": 0.44, "along b": 0.45, "normal to the ab plane": 0.56}, "electron_density_of_states_mass_mₑ": 1.2, "effective_density_of_conduction_states_at_300_K_per_cm3": 3.2e+19, "conduction_bottom_at": "zone-boundary point k = (0.5, 0.5, −0.5)", "distance_to_the_next_conduction_band_eV": 0.58, "hole_mass_mₑ": 1.0, "hole_masses_by_direction_mₑ": {"along b": 0.73, "along a": 0.73, "normal to the ab plane": 4.8}, "hole_density_of_states_mass_mₑ": 1.9, "effective_density_of_valence_states_at_300_K_per_cm3": 6.8e+19, "valence_top_at": "Γ", "distance_to_the_next_valence_band_eV": 0.0}, "ground_state": {"method": "r²SCAN+rVV10", "program": "our DFT code", "energy_above_hull_meV_per_atom": 3, "magnetic_order_without_4f_moments": "none"}, "notes_on_the_results": {"notes": ["Two bands meet at the valence top, to within 5 meV.", "HSE06 puts the conduction bottom at zone-boundary point k = (0, 1, 0), so the electrons' masses may differ from these."]}, "run_times": {"this_property": ["Our DFT code, r²SCAN+rVV10 single point with band energies, 6 runs (12 atoms, 30 k-points): from 12 s (bands at 55 k-points) to 59 s (bands at 288 k-points) on 16 vCPUs (Intel Xeon), summing to 3.3 min.", "BoltzTraP2, band interpolation and Boltzmann transport (12 atoms, 6 bands, 607 irreducible k-points): 41 s on 4 vCPUs (AMD EPYC).", "Together these used 55 vCPU-minutes."]}}